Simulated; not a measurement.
{"formula": "Eu2GeSe4", "space_group": "P2_1/m", "property": "orbital make-up of the electronic states", "method": {"name": "r²SCAN+rVV10, with Löwdin's projections of the states", "program": "our DFT code", "known_error": "In our tests on 61 crystals, our DFT code and VASP agreed within 0.05 eV on a centre and 1 point on a share nine times in ten, but another choice of orbitals often changes a share by 10 to 60% of itself, and typically moves a centre by 0.1 eV, or by 0.3 for an early metal's d and 0.7 for a metal's p."}, "notes": ["Our DFT code projects the states on free atoms' orbitals, made orthogonal by Löwdin's method, and our own script averages over energy, so counts and shares are approximate.", "A shell's centre is the mean energy of the middle 80% of its filled states, over all its element's atoms, and its marks are the means around their 10% and 90% points. Its count includes its share of the bonds, so a formally empty shell has one too.", "Energies are from the valence-band top, and states are counted down to −12 eV, or −17 for Eu 5d, Ge 4s, Ge 4p and Se 4p. A shell may have gaps between its marks, so its centre is a mean and needn't be a level. Weight in a distant band can pull a mark far out, and the centre too.", "The shares of the highest filled and the lowest empty state are means over any states that are degenerate with them. Those within 0.3 eV can differ, since a flatter band nearby can outweigh that state.", "The rest of the states lies in shells that aren't named, such as most elements' outer s, or in no orbital, as between the atoms. Most metals' empty p shells aren't projected on, so their neighbours' counts and shares take in part of that weight.", "The d shell of Eu is wide enough to take in part of the neighbours' states, so its weight in the filled states can be too high.", "These states are calculated without spin–orbit coupling, which would split Eu 4f and Se 4p.", "The remaining notes are on the crystal's structure and ground state.", "A real form can lie above another if it is made at high pressure or temperature. DFT can also misrank two forms, as r²SCAN puts rutile above anatase, and hcp Co above bcc.", "r²SCAN can make the volume of a compound of divalent Eu 5% too small.", "r²SCAN puts europium's filled 4f states too high, so the real gap may be much wider than r²SCAN's.", "r²SCAN+rVV10 can choose the wrong magnetic order, or give one to a crystal that really has none."], "caution": "The crystal's structure or ground state is in some doubt; see the notes after the results.", "structure": {"cell": {"a": 6.919, "b": 6.901, "c": 8.288, "beta": 107.63}, "sites": [["Eu", "2e", 0.2335, 0.25, 0.0602], ["Eu", "2e", 0.2479, 0.25, 0.5605], ["Ge", "2e", 0.7678, 0.25, 0.1937], ["Se", "2e", 0.5845, 0.25, 0.3921], ["Se", "2e", 0.5859, 0.25, 0.9029], ["Se", "4f", -0.0001, 0.5088, 0.2538]], "relaxed_in": "r²SCAN+rVV10", "starting_structure": "a calculated one from the Materials Project"}, "values": {"filled_shells": {"Eu 5d": {"electrons_per_atom": 1.3, "centre_eV": null, "lower_mark_eV": null, "upper_mark_eV": -2.4}, "Eu 4f": {"electrons_per_atom": 6.9, "centre_eV": -0.19, "lower_mark_eV": -0.3, "upper_mark_eV": -0.1}, "Ge 4s": {"electrons_per_atom": 1.2, "centre_eV": -10.97, "lower_mark_eV": -15.3, "upper_mark_eV": -7.6}, "Ge 4p": {"electrons_per_atom": 2.2, "centre_eV": null, "lower_mark_eV": null, "upper_mark_eV": -4.2}, "Se 4p": {"electrons_per_atom": 4.5, "centre_eV": -3.67, "lower_mark_eV": -6.1, "upper_mark_eV": -2.3}}, "shares_within_0.3_eV_of_the_valence_band_top_percent": {"Eu 4f": 98, "Se 4p": 1, "Eu 5d": 1}, "shares_within_0.3_eV_of_the_conduction_band_bottom_percent": {"Se 4p": 35, "Ge 4s": 24, "Eu 5d": 14, "Eu 4f": 13, "Ge 4p": 3, "the rest": 12}, "shares_of_the_highest_filled_state_percent": {"Eu 4f": 92, "Se 4p": 7, "Eu 5d": 1}, "shares_of_the_lowest_empty_state_percent": {"Eu 4f": 25, "Se 4p": 25, "Ge 4s": 21, "Eu 5d": 17, "the rest": 12}, "other_spins_edge_below_the_valence_band_top_eV": 1.52, "other_spins_edge_above_the_conduction_band_bottom_eV": 0.04, "top_and_bottom_have_opposite_spins": false}, "ground_state": {"method": "r²SCAN+rVV10", "program": "our DFT code", "energy_above_hull_meV_per_atom": 34, "magnetic_order": "ferromagnetic", "kind_of_order_is_decided_in_this_method": false}, "notes_on_the_results": {"notes": ["Part of Eu 5d lies far down, among the s bands, which pull its lower mark down to −14.2 eV, and can pull its centre too, which comes out at −5.41 eV, so neither is given as a value.", "Part of Ge 4p lies far down, among the s bands, which pull its lower mark down to −14.0 eV, and can pull its centre too, which comes out at −7.08 eV, so neither is given as a value.", "The remaining notes are on the crystal's structure and ground state.", "Another structure of this formula, one built by analogy with a form of Sr₂GeSe₄, in space group Ama2, lies 21 meV per atom below the crystal.", "The magnetic order is undecided, since the lowest states are too close to rank with confidence."]}, "run_times": {"this_property": ["Our DFT code, r²SCAN+rVV10 single point with density of states (14 atoms, 100 k-points, 504-point k-mesh for the density of states, spin-polarised): 2.1 min on 16 vCPUs (AMD EPYC)."]}}